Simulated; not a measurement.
{"material": "amorphous Zr₇₆Si₁₃Al₁₁ oxide", "family": "amorphous high-κ oxides", "design": {"base": "Zr", "second": "Si", "second_percent": 13, "third": "Al", "third_percent": 11, "fourth": null, "fourth_percent": 0, "nitrogen": 0}, "nominal_atomic_percent": {"Al": 3.74, "O": 66.04, "Si": 4.41, "Zr": 25.81}, "method": "One cell of this glass, which learned potentials quenched from the melt and DFT then relaxed. One cell's values scatter about the glass's. Springs kept the hot anions from pairing. So fast a quench leaves more disorder than a real glass has, and the composition may really crystallise or unmix. VASP then calculated the cells in r²SCAN+rVV10 at one k-point, without spin. A cell counts as relaxed if no force is over 0.15 eV/Å. A learned potential proposes how the ions follow a strain or a field, and directions in which it slides are pinned. That can leave one cell's modulus a fifth too high. The moduli are Voigt's averages, an upper bound. Neighbours are counted within 1.32 times the cation's usual distance to its three nearest anions, and their means are over the cations. The mean bond length averages each kind of bond's median. The formation energy is from the elements' crystals and molecules, whose runs had their own cutoff and k-meshes, with no correction. The electrons' responses are plain r²SCAN's. The spectrum is of independent electrons on a finer mesh, with the empty bands raised by HSE06's shift. Tauc's line is fitted where α is 30,000 to 200,000 per cm, and no gap is given where it ends well below the cells' lowest transitions. The index is at 633 nm, from ε∞ in a finite field, with that spectrum's dispersion.", "check_against_measurements": {"summary": "Against measurements on dense films and bulk glasses of oxides and oxynitrides, this method's mean error, and its root-mean-square error in a change, were: density 1% low and 5% (45 cases); Young's modulus 18% low and 21% (29 cases); index 1% high and 3% (34 cases); dielectric constant κ 3% low and 37% (76 cases); Tauc gap 13% low and 23% (31 cases, and 1 with no value). Over amorphous materials of all sorts, they were 1% high and 2% for 50 bond lengths, and 1% high and 13% for 53 coordination numbers. No formation energy or thermal conductivity was compared.", "properties": {"density": {"bar": "met", "least_change_taken_as_resolved": "12%"}, "Young's modulus": {"bar": "missed, with an error in a change of 21% (23% among films), against a bar of 11% and 64% for predicting no change", "least_change_taken_as_resolved": "26%"}, "refractive index": {"bar": "missed, with an error in a change of 4.1% among films, against a bar of 3.5% and 19% for predicting no change", "least_change_taken_as_resolved": "7%"}, "dielectric constant κ": {"bar": "missed, with an error in a change of 37% (45% among films), against a bar of 15% and 90% for predicting no change", "least_change_taken_as_resolved": "57%"}, "Tauc gap": {"bar": "missed, with an error in a change of 23%, against a bar of 9% and 39% for predicting no change", "least_change_taken_as_resolved": "26%"}, "mean bond length": {"bar": "missed, with an error in a change of 2.7% among films, against a bar of 2% and 22% for predicting no change", "least_change_taken_as_resolved": "4%"}, "mean coordination number": {"bar": "missed, with an error in a change of 13% (15% among films), against a bar of 10% and 69% for predicting no change", "least_change_taken_as_resolved": "17%"}}}, "known_limit": "In the comparison with measurements, five of nine films with much La or Zr had a calculated κ of 1.6 to 1.8 times the measured one, though two of LaLuO₃ had a third too little. So a rise in κ that comes from adding either may not be real.", "atoms_in_the_cell": {"Al": 4, "O": 66, "Si": 4, "Zr": 26}, "density_g_per_cm3": 4.999, "youngs_modulus_gpa": 145.812, "mean_coordination": 6.059, "mean_bond_length_angstrom": 2.069, "formation_energy_ev_per_atom": -3.524, "static_dielectric_constant": 19.061, "refractive_index": 2.084, "tauc_gap_ev": 5.373, "bulk_modulus_gpa": 123.88, "shear_modulus_gpa": 55.917, "electronic_dielectric_constant": 4.207, "hse06_gap_between_levels_at_gamma_ev": 5.436, "failures": [], "structure_from_the_learned_potential": {"cubic_cell_side_angstrom": 10.669, "positions_angstrom": {"Al": [[6.537, 4.055, 1.623], [10.65, 10.099, 7.875], [9.943, 8.549, 5.399], [5.739, 4.004, 4.203]], "O": [[5.479, 5.041, 9.031], [0.311, 0.953, 6.85], [4.762, 10.597, 2.839], [3.897, 6.783, 8.084], [3.502, 8.111, 1.744], [5.722, 5.898, 4.105], [6.044, 9.059, 8.02], [0.3, 2.017, 4.062], [2.853, 4.205, 7.551], [0.477, 3.27, 8.094], [9.928, 5.104, 10.364], [7.928, 3.601, 8.21], [2.14, 1.385, 0.594], [2.441, 9.513, 4.351], [3.191, 9.421, 7.657], [8.962, 10.639, 8.01], [7.236, 9.694, 1.476], [4.334, 4.386, 5.34], [2.96, 0.909, 5.657], [1.025, 9.064, 1.915], [6.346, 1.069, 8.937], [7.86, 6.426, 8.611], [9.628, 10.641, 1.237], [1.717, 3.999, 2.533], [0.039, 8.443, 8.69], [5.512, 0.486, 6.479], [3.216, 6.512, 3.763], [1.291, 5.976, 8.666], [4.824, 8.31, 5.233], [7.058, 3.689, 5.544], [0.601, 9.134, 6.425], [6.046, 7.897, 10.586], [6.234, 6.459, 6.556], [7.825, 1.453, 6.243], [5.353, 2.165, 4.724], [9.879, 5.985, 7.113], [4.36, 10.345, 10.403], [1.384, 6.571, 1.545], [3.623, 6.092, 0.371], [9.805, 3.147, 1.878], [4.404, 3.227, 10.389], [4.885, 4.037, 2.402], [6.551, 5.745, 1.243], [5.936, 7.884, 2.65], [6.875, 9.861, 4.635], [8.405, 7.967, 3.312], [0.805, 0.017, 9.362], [10.636, 7.305, 4.299], [1.909, 3.867, 10.575], [9.2, 6.157, 2.031], [9.287, 7.977, 0.073], [8.29, 6.055, 4.851], [8.362, 8.442, 6.154], [8.282, 1.475, 3.085], [9.821, 2.002, 9.779], [7.32, 3.885, 3.152], [9.998, 10.004, 4.365], [9.605, 3.628, 6.08], [2.079, 6.615, 6.191], [2.832, 2.017, 3.315], [1.829, 3.616, 5.295], [5.439, 2.864, 7.256], [3.146, 1.629, 8.291], [10.214, 4.861, 3.724], [7.135, 2.887, 0.469], [2.055, 8.177, 10.124]], "Si": [[2.553, 7.292, 0.662], [1.631, 2.972, 3.806], [9.391, 6.344, 3.663], [6.344, 2.163, 6.048]], "Zr": [[4.093, 6.331, 5.743], [3.561, 2.733, 6.339], [1.081, 0.307, 5.113], [7.349, 10.108, 6.918], [6.768, 7.656, 4.723], [7.655, 7.506, 1.257], [8.314, 10.206, 3.141], [5.182, 9.491, 1.269], [3.431, 4.895, 9.338], [3.125, 2.856, 1.38], [7.975, 5.193, 6.805], [1.484, 1.966, 9.468], [9.851, 6.598, 9.126], [1.786, 7.936, 3.363], [4.466, 10.345, 4.746], [8.995, 3.195, 4.074], [4.511, 0.013, 8.486], [2.014, 7.861, 7.877], [0.875, 4.79, 6.842], [0.175, 9.369, 0.185], [6.172, 2.997, 9.258], [4.73, 6.303, 2.342], [5.917, 7.085, 8.706], [0.115, 4.873, 1.422], [8.892, 1.8, 0.836], [9.379, 2.205, 7.698]]}}, "structure_relaxed_by_dft": {"cubic_cell_side_angstrom": 10.661, "positions_angstrom": {"Al": [[6.537, 4.048, 1.613], [10.648, 10.102, 7.876], [9.935, 8.542, 5.417], [5.737, 3.99, 4.193]], "O": [[5.469, 5.035, 9.015], [0.314, 0.959, 6.85], [4.763, 10.59, 2.829], [3.886, 6.788, 8.077], [3.502, 8.106, 1.754], [5.72, 5.883, 4.102], [6.027, 9.055, 8.019], [0.3, 2.01, 4.066], [2.862, 4.241, 7.522], [0.486, 3.279, 8.086], [9.916, 5.096, 10.348], [7.919, 3.603, 8.206], [2.144, 1.383, 0.598], [2.449, 9.507, 4.345], [3.186, 9.427, 7.64], [8.964, 10.639, 8.014], [7.24, 9.682, 1.478], [4.332, 4.368, 5.321], [2.958, 0.908, 5.661], [1.028, 9.03, 1.924], [6.358, 1.062, 8.916], [7.851, 6.419, 8.612], [9.628, 10.632, 1.238], [1.705, 3.988, 2.53], [0.036, 8.45, 8.678], [5.517, 0.486, 6.47], [3.222, 6.492, 3.759], [1.284, 5.98, 8.653], [4.807, 8.288, 5.224], [7.05, 3.677, 5.537], [0.609, 9.137, 6.421], [6.043, 7.897, 10.58], [6.221, 6.45, 6.556], [7.826, 1.444, 6.241], [5.36, 2.145, 4.705], [9.864, 5.999, 7.098], [4.35, 10.331, 10.385], [1.393, 6.557, 1.552], [3.627, 6.102, 0.359], [9.8, 3.145, 1.876], [4.406, 3.229, 10.386], [4.887, 4.033, 2.4], [6.549, 5.734, 1.227], [5.93, 7.874, 2.644], [6.852, 9.848, 4.636], [8.396, 7.953, 3.311], [0.826, 0.016, 9.355], [10.616, 7.307, 4.306], [1.914, 3.873, 10.57], [9.187, 6.148, 2.027], [9.294, 7.97, 0.078], [8.27, 6.047, 4.847], [8.351, 8.441, 6.158], [8.288, 1.472, 3.088], [9.82, 1.997, 9.769], [7.317, 3.884, 3.143], [9.985, 9.99, 4.37], [9.593, 3.636, 6.08], [2.063, 6.62, 6.172], [2.84, 2.023, 3.319], [1.823, 3.617, 5.293], [5.434, 2.852, 7.25], [3.141, 1.653, 8.289], [10.206, 4.866, 3.726], [7.127, 2.87, 0.47], [2.052, 8.178, 10.112]], "Si": [[2.55, 7.299, 0.667], [1.627, 2.97, 3.806], [9.374, 6.351, 3.662], [6.341, 2.146, 6.039]], "Zr": [[4.088, 6.31, 5.75], [3.551, 2.735, 6.342], [1.085, 0.3, 5.11], [7.349, 10.104, 6.938], [6.75, 7.643, 4.719], [7.659, 7.499, 1.249], [8.299, 10.195, 3.158], [5.182, 9.48, 1.263], [3.41, 4.897, 9.331], [3.128, 2.854, 1.384], [7.964, 5.19, 6.804], [1.469, 1.967, 9.466], [9.84, 6.6, 9.12], [1.789, 7.912, 3.383], [4.471, 10.336, 4.737], [8.986, 3.194, 4.076], [4.506, 0.018, 8.474], [2.014, 7.863, 7.868], [0.87, 4.799, 6.824], [0.183, 9.369, 0.19], [6.164, 2.999, 9.249], [4.731, 6.288, 2.332], [5.906, 7.078, 8.702], [0.115, 4.872, 1.421], [8.886, 1.792, 0.838], [9.377, 2.21, 7.696]]}}, "run_times": ["melt and quench on the learned potential PET-MAD-S 1.6 (with VASP's single points, to correct its pressure), 6 runs (98 to 103 atoms): 6,033 to 8,290 s each on 4 vCPUs (AMD EPYC).", "r²SCAN+rVV10 relaxation in VASP, 6 runs (98 to 103 atoms): 272 to 501 s each on 16 vCPUs (AMD EPYC, Intel Xeon).", "r²SCAN response to a field in VASP, 4 runs (100 to 103 atoms): 1,033 to 2,156 s each on 16 vCPUs (AMD EPYC, Intel Xeon).", "r²SCAN+rVV10 force constants in VASP, 4 runs (100 to 103 atoms): 447 to 573 s each on 16 vCPUs (AMD EPYC, Intel Xeon).", "r²SCAN+rVV10 elastic constants in VASP, 6 runs (98 to 103 atoms): 648 to 1,233 s each on 16 vCPUs (AMD EPYC).", "HSE06 levels in VASP, 4 runs (100 to 103 atoms): 281 to 313 s each on 16 vCPUs (AMD EPYC).", "r²SCAN optical spectrum in VASP, 4 runs (100 to 103 atoms): 569 to 987 s each on 16 vCPUs (AMD EPYC, Intel Xeon)."]}